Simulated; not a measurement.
{"formula": "Ag2PoI4", "space_group": "I4/m", "property": "spin–orbit splittings at the band edges", "method": {"name": "r²SCAN with spin–orbit coupling", "program": "dft", "known_error": "In our tests on 11 semiconductors with no atom heavier than tellurium, r²SCAN's split-off energies were typically 5% under the measured ones (in Carrier and Wei, arXiv:cond-mat/0403409), while its gaps are usually too narrow, and its spin splittings have had only one test against measurement (Sakano et al., arXiv:1205.3005)."}, "notes": ["The bands, and so the gap, were made self-consistent with spin–orbit coupling, with no atom moved.", "The crystal has an inversion, which with time reversal keeps every level twofold, so no band's spins are split.", "Coordinates of k are in the reciprocal axes of the conventional cell.", "The remaining notes are on the crystal's structure and ground state.", "Rough estimates, from structures that learned potentials relaxed, put some other structures of this formula higher, and DFT didn't calculate them.", "Nearly all the compounds of Po from which the hull is built are copies of like elements' compounds, so a missing competing phase is likelier than usual.", "r²SCAN+rVV10 puts Cu's and Ag's filled d levels too high, so such a compound's gap is typically 1 to 2 eV too narrow, and can close."], "values": {"r²SCAN_gap_without_the_coupling_eV": 1.74, "r²SCAN_gap_with_the_coupling_eV": 1.77, "valence_top_at": "near k = (0.1, 0.44, 0)", "conduction_bottom_at": "near k = (0.27, 0.11, 0)", "valence_spin_splitting_meV": 0, "valence_spin_splitting_coefficient_α_eV_Å": 0, "conduction_spin_splitting_meV": 0, "conduction_spin_splitting_coefficient_α_eV_Å": 0}, "structure": {"cell": {"a": 8.105, "c": 7.589}, "sites": [["Ag", "4d", 0, 0.5, 0.25], ["Po", "2a", 0, 0, 0], ["I", "8h", 0.194, 0.3225, 0]], "relaxed_in": "r²SCAN+rVV10", "starting_structure": "a guess, made by putting other elements into another crystal's structure, with its cell estimated from like compounds, by learned potentials and a fit to DFT's volumes"}, "ground_state": {"method": "r²SCAN+rVV10", "program": "dft", "energy_above_hull_meV_per_atom": 15, "magnetic_order": "none"}, "notes_on_the_results": {"notes": ["Without the coupling, neither edge is a threefold level that lies clear of the other bands, so no split-off energy is given."]}, "run_times": {"this_property": ["r²SCAN single point, 2 runs (7 atoms): 10 s (32 k-points) and 31 s (192 k-points) on 4 vCPUs (Intel Xeon).", "r²SCAN single point with band energies, 3 runs (7 atoms, 32 k-points): from 14 s (bands at 17 k-points) to 23 s (bands at 43 k-points) on 4 vCPUs (Intel Xeon), summing to 57 s.", "r²SCAN+SOC single point with band energies (7 atoms, 32 k-points, with a search for the band edges over many further k-points): 5.5 min on 16 vCPUs (Intel Xeon).", "Together these used 95 vCPU-minutes."]}}